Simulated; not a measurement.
{"material": "amorphous Hf₆₆Si₃₄ oxide", "nominal_atomic_percent": {"Hf": 22.0, "O": 66.67, "Si": 11.33}, "how_its_cells_were_made": "The learned potential PET-MAD-S 1.6 cooled 6 melts of about 100 atoms (starting temperature 4000 to 4400 K) at 88 to 97 K/ps, with its pressure corrected to DFT's, to 45% of their starting temperature, and then to 300 K in a few ps. VASP, in r²SCAN+rVV10 without spin, then relaxed each glass's atoms and volume at 0 K. Springs kept the hot anions from pairing. So fast a quench leaves more disorder than a real glass has, and the composition may really crystallise or unmix.", "cell": "Number 4 of 6. One cell's values scatter about the glass's.", "atoms_in_the_cell": {"Hf": 22, "O": 66, "Si": 11}, "structure": {"method": "A learned potential's quench, last relaxed in r²SCAN+rVV10 by our DFT code.", "cubic_cell_side_angstrom": 10.964, "positions_angstrom": {"Hf": [[3.64, 6.03, 10.81], [7.69, 0.4, 2.37], [10.46, 9.84, 6.78], [0.69, 3.87, 0.63], [2.27, 0.37, 1.89], [9.88, 9.75, 0.42], [3.41, 2.53, 10.11], [5.38, 10.2, 10.93], [1.57, 8.76, 4.55], [4.06, 10.51, 8.05], [4.9, 2.32, 2.21], [4.9, 0.18, 4.88], [9.1, 3.29, 3.59], [3.43, 8.24, 2.04], [2.77, 5.21, 3.56], [8.57, 2.61, 0.18], [9.54, 7.15, 2.93], [4.77, 7.66, 4.99], [5.75, 3.95, 4.67], [2.16, 6.68, 7.36], [5.36, 7.17, 8.35], [0.35, 2.25, 8.6]], "O": [[2.39, 9.65, 9.02], [8.71, 9.97, 5.84], [0.71, 6.29, 8.57], [5.67, 5.41, 7.25], [2.61, 4.41, 10.57], [2.51, 2.21, 8.09], [4.87, 3.54, 8.95], [2.43, 7.9, 0.27], [5.15, 8.02, 0.53], [10.76, 0.48, 7.9], [1.39, 2.2, 10.38], [3.75, 0.74, 3.19], [8.75, 5.22, 2.72], [5.55, 5.66, 10.04], [3.05, 4.88, 7.54], [9.81, 8.01, 1.27], [9.61, 10.27, 2.51], [0.22, 3.69, 7.26], [8.26, 8.21, 3.89], [3.26, 0.73, 6.18], [6.49, 8.3, 5.7], [4.63, 5.68, 4.77], [10.62, 3.88, 4.66], [10.0, 3.24, 1.59], [1.46, 4.42, 2.36], [0.19, 10.39, 4.78], [9.23, 6.7, 9.66], [1.95, 2.93, 5.5], [5.34, 8.16, 2.99], [5.04, 3.42, 0.38], [0.24, 8.32, 10.06], [7.16, 2.91, 9.72], [3.99, 7.7, 6.85], [0.65, 1.06, 2.78], [1.55, 5.5, 5.54], [6.14, 4.55, 2.73], [7.22, 7.62, 8.39], [3.92, 3.6, 3.46], [0.18, 7.51, 3.93], [5.5, 10.75, 6.74], [5.92, 0.74, 1.28], [10.07, 3.07, 9.91], [1.21, 8.53, 6.52], [5.77, 1.95, 4.13], [7.64, 2.4, 2.16], [9.21, 1.25, 3.94], [4.45, 0.7, 9.65], [9.68, 8.38, 7.74], [3.72, 10.07, 0.96], [2.86, 7.31, 3.91], [7.43, 4.53, 0.44], [1.93, 9.46, 2.68], [3.57, 6.17, 1.86], [7.26, 6.82, 1.67], [4.47, 3.11, 6.4], [5.16, 9.22, 9.09], [0.21, 5.71, 0.14], [8.76, 0.61, 0.52], [3.39, 6.93, 9.08], [3.74, 9.45, 4.76], [3.22, 1.94, 1.07], [8.6, 9.3, 9.94], [7.68, 3.86, 4.86], [7.04, 9.49, 1.32], [6.78, 10.39, 4.07], [0.99, 10.29, 0.29]], "Si": [[6.11, 4.04, 10.25], [6.31, 8.09, 1.69], [4.54, 4.33, 7.56], [7.6, 9.22, 4.97], [2.99, 2.27, 6.52], [8.65, 8.03, 8.92], [10.82, 6.68, 9.88], [7.33, 5.22, 1.9], [1.68, 9.08, 10.34], [10.45, 0.26, 3.55], [0.77, 4.06, 5.79]]}}, "density": {"method": "The volume that VASP's r²SCAN+rVV10 gave after the learned potential's quench.", "known_error": "It was 4% from the measured density (root mean square) in 45 oxide glasses and dense films.", "g_per_cm3": 6.67}, "thermal_conductivity": {"method": "Calculated by the harmonic theory of Allen and Feldman, in r²SCAN+rVV10 without spin, by our plane-wave PAW DFT code. That relaxed the cell's atoms again at its volume, to 0.003 eV/Å, and found its force constants by perturbation theory, at 500 eV and Γ. They were interpolated to 4×4×4 wavevectors, with the long-ranged forces of the Born charges. A mode's diffusivity sums its couplings to the others by the heat flux, and we gave that sum's delta function a Gaussian's standard deviation of 1.2 meV, which is four spacings of the lower half of the modes. The modes have Bose–Einstein statistics, and the structure is frozen at every temperature. Anharmonicity, the long free paths of sound waves, any electrons' heat and a film's interfaces are left out.", "known_error": "It usually reads low, and it failed its check on films. For about 55 bulk oxide glasses at room temperature, it gave a median 0.8 of the measured value, and 0.65 to 1.1 for eight in ten. About a quarter of those were measured as diffusivities, which we multiplied by our own heat capacities. For 19 oxide and nitride films the median was 0.8 too, but that range was 0.5 to 1.6, and it predicted the changes between one laboratory's films no better than assuming none. In–Zn and In–Ga–Zn oxides read 0.45 to 0.75, and no oxide of Hf or Zr could be checked. Other temperatures are nearly unchecked, and the cold values can be much lower still, as Si₃N₄'s was at 100 K.", "at_300_k_w_per_m_k": 0.642, "along_x_y_and_z_at_300_k_w_per_m_k": [0.616, 0.655, 0.654], "by_temperature_w_per_m_k": {"100 K": 0.325, "150 K": 0.442, "200 K": 0.528, "250 K": 0.593, "300 K": 0.642, "400 K": 0.706, "500 K": 0.744, "600 K": 0.768}}, "dielectric_response": {"method": "Perturbation theory in r²SCAN+rVV10 by our DFT code, on a shifted 2×2×2 mesh, with the ions' part from the harmonic modes at Γ. One soft mode can dominate that part in a cell.", "known_error": "These weren't themselves checked against measurements. In 356 oxide cells both constants were a median 2% above those of a method in VASP, whose static constant erred by about 25% against measured oxides. That one was 1.6 to 1.8 times too high for five of nine films with much La or Zr, and only 0.4 to 0.6 of the four highest measured constants, those of Nb₂O₅, SrTa₂O₆, LaLuO₃ and a bismuth borate.", "electronic_dielectric_constant": 3.45, "static_dielectric_constant": 12.4, "mean_born_charges_e": {"Hf": 4.75, "O": -2.18, "Si": 3.54}}, "run_times": ["r²SCAN+rVV10 relaxation, perturbation theory with a field and Allen–Feldman sums in our DFT code (99 atoms): 749 s on 16 vCPUs (AMD EPYC)."]}